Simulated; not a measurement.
{"formula": "Fe2NiPd", "space_group": "P4/mmm", "property": "surface energy and work function", "of": {"face": "(1 1 1)", "termination": "Fe2NiPd, with Fe2NiPd at 2.12 Å beneath it as cut"}, "method": {"name": "r²SCAN on a slab", "program": "dft", "known_error": "In our r²SCAN tests on four faces of Fe and Ni, work functions were 0.25 to 1.0 eV too low, and Fe's mean surface energy matched measurement; other magnets' are untested."}, "notes": ["The slab was started in the crystal's magnetic order, and no other was tried at the face.", "The surface stress is rough: in our test on one face of a metal, it went from 0.8 to 1.9 N/m with the mesh and the thickness.", "The moments are sizes, for each element's outermost atoms, however deep those lie. Each is within a sphere whose radius is about 0.4 of its atom's shortest bond, so a change in that bond at the face changes the value by that alone.", "The cut breaks 17.1 Fe–Ni (2.61 Å), 17.1 Fe–Pd (2.61 Å), 8.5 Fe–Fe (2.59 Å) and 8.5 Ni–Pd (2.59 Å) bonds per nm², for the two new faces together.", "The slab is bare and stoichiometric. A learned potential (PET-OMat) chose its cut and starting positions, from which r²SCAN relaxed it. A reconstruction may have been missed, and no other thickness was tried.", "The remaining notes are on the crystal's structure and ground state.", "r²SCAN puts the magnetic metals Cr, Fe and Co too low in energy beside many of their compounds, so one that has been made can seem unstable, most of all where that element is among its competing phases.", "r²SCAN can give a metal moments that are too large, or that the real one lacks, and can choose the wrong order."], "structure": {"cell": {"a": 3.669, "c": 3.703}, "sites": [["Fe", "2e", 0, 0.5, 0.5], ["Ni", "1a", 0, 0, 0], ["Pd", "1c", 0.5, 0.5, 0]], "relaxed_in": "r²SCAN", "starting_structure": "a calculated one from the Alexandria database", "slab": {"atoms": 20, "thickness_A": 10.6, "surface_cell": {"a": 5.19, "b": 5.21, "gamma": 60.2}}}, "values": {"surface_energy_J_per_m2": 2.03, "work_function_eV": 4.76, "tensile_surface_stress_averaged_over_directions_N_per_m": 1.9, "outer_atoms_move_out_from_slab_middle_A": {"Fe": -0.03, "Ni": -0.11, "Pd": 0.02}, "moment_within_spheres_of_topmost_atoms_μB": {"Fe": 3.23, "Ni": 0.83, "Pd": 0.31}, "their_moment_within_spheres_in_the_crystal_μB": {"Fe": 3.11, "Ni": 0.81, "Pd": 0.34}}, "ground_state": {"method": "r²SCAN", "program": "dft", "energy_above_hull_meV_per_atom": 29, "magnetic_order": "ferromagnetic"}, "run_times": {"this_property": ["The learned potential PET-OMat, first guess at the structure, which DFT may not use (4 atoms): 10 s on 4 vCPUs (AMD EPYC).", "The learned potential PET-OMat, screening and relaxations of candidate slabs, 3 runs (at most 96 atoms): from 19 s (1 face) to 2.3 min (13 faces) on 16 vCPUs (AMD EPYC), summing to 3.0 min.", "r²SCAN relaxation in a fixed cell, 3 runs (spin-polarised, cell with vacuum): from 26 s (12 atoms, 100 k-points, 4 steps) to 1.9 min (20 atoms, 49 k-points, 7 steps) on 16 vCPUs (Intel Xeon), summing to 2.9 min.", "r²SCAN single point, 3 runs (spin-polarised, cell with vacuum): from 41 s (12 atoms, 225 k-points) to 69 s (20 atoms, 121 k-points) on 16 vCPUs (Intel Xeon), summing to 2.9 min.", "r²SCAN single point, 3 runs (4 atoms, spin-polarised): from 18 s (4,050 k-points) to 3.2 min (3,751 k-points) on 4 vCPUs, summing to 4.0 min.", "Together these used 2.6 vCPU-hours.", "These runs were for 3 cuts of its faces together."]}}